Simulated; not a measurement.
{"formula": "AgCu2NbSe4", "space_group": "P-42m", "property": "Seebeck coefficient against doping and temperature", "of": {"carriers": "holes"}, "method": {"name": "Boltzmann equation at a constant relaxation time, on HSE06's bands with spin–orbit coupling, as our own script fitted them to its levels and r²SCAN's", "program": "The DFT code and BoltzTraP2 26.3.1", "known_error": "In our only tests with gaps over 1 eV in r²SCAN, on three oxides and TiCoSb, whose gaps reach 2.2 eV, it fell short of all 14 measured coefficients, typically by a third."}, "notes": ["Each mass is that of one parabolic band with as many holes and the same conductivity or Seebeck coefficient.", "The values without an axis are for grains of all orientations side by side.", "While one sign of carrier conducts, the coefficient depends on how the relaxation time changes with energy, and not on its length. The second set of values has scattering in proportion to the density of states, which in doped crystals missed measurements by more, nearly always falling short, and sometimes had the wrong sign.", "The highest power factor is sought among the dopings of 10¹⁷ to 10²¹ per cm³ that give the coefficient the carriers' own sign, and leave the Fermi level within 0.5 eV of the gap.", "Doping only moves the Fermi level in the static crystal's bands, which is crude at 10²¹ per cm³. Phonon drag and polarons are left out, and whether the crystal can be so doped or so heated isn't calculated.", "The remaining notes are on the crystal's structure and ground state.", "r²SCAN+rVV10 puts Cu's and Ag's filled d levels too high, so such a compound's gap is typically 0.6 to 1.1 eV too narrow, and can close."], "values": {"net_doping_per_cm3": [1e+18, 1e+19, 1e+20, 1e+21], "seebeck_coefficient_microvolt_per_K": {"300 K": [503, 312, 153, 50], "600 K": [627, 430, 242, 94], "900 K": [691, 493, 299, 129]}, "seebeck_coefficient_with_scattering_by_density_of_states_microvolt_per_K": {"300 K": [404, 215, 83, 21], "600 K": [529, 333, 157, 40], "900 K": [600, 403, 214, 63]}, "seebeck_coefficient_by_axis_microvolt_per_K": {"a": {"300 K": [507, 317, 161, 56], "600 K": [638, 441, 254, 106], "900 K": [706, 508, 315, 145]}, "c": {"300 K": [499, 307, 145, 44], "600 K": [615, 418, 230, 79], "900 K": [674, 476, 282, 108]}}, "conductivity_over_relaxation_time_1e18_per_ohm_m_s": {"300 K": [0.038, 0.38, 3.6, 30], "600 K": [0.034, 0.34, 3.3, 28], "900 K": [0.03, 0.3, 2.9, 25]}, "conductivity_over_relaxation_time_by_axis_1e18_per_ohm_m_s": {"a": {"300 K": [0.027, 0.26, 2.6, 24], "600 K": [0.026, 0.26, 2.6, 23], "900 K": [0.024, 0.24, 2.4, 22]}, "c": {"300 K": [0.061, 0.6, 5.6, 40], "600 K": [0.051, 0.51, 4.9, 36], "900 K": [0.042, 0.42, 4.1, 31]}}, "undoped_seebeck_coefficient_microvolt_per_K": {"900 K": 228}, "undoped_seebeck_coefficient_with_scattering_by_density_of_states_microvolt_per_K": {"900 K": 197}, "undoped_seebeck_coefficient_by_axis_microvolt_per_K": {"a": {"900 K": 13}, "c": {"900 K": 580}}, "undoped_conductivity_over_relaxation_time_1e18_per_ohm_m_s": {"900 K": 2.9e-05}, "undoped_conductivity_over_relaxation_time_by_axis_1e18_per_ohm_m_s": {"a": {"900 K": 2.7e-05}, "c": {"900 K": 3.3e-05}}, "undoped_carriers_of_each_sign_per_cm3": {"900 K": 570000000000000.0}, "fermi_level_below_the_valence_band_top_eV": {"300 K": [-0.08, -0.01, 0.07, 0.24], "600 K": [-0.23, -0.11, 0.03, 0.23], "900 K": [-0.41, -0.23, -0.04, 0.2]}, "conductivity_mass_in_electron_masses": {"300 K": [0.74, 0.75, 0.78, 0.95], "600 K": [0.82, 0.82, 0.84, 1.0], "900 K": [0.94, 0.94, 0.96, 1.1]}, "seebeck_mass_in_electron_masses": {"300 K": [1.1, 1.1, 1.3, 1.7], "600 K": [1.4, 1.4, 1.5, 1.7], "900 K": [1.5, 1.5, 1.6, 1.7]}, "highest_power_factor_over_relaxation_time_1e10_W_per_m_K2_s": {"300 K": 9.3, "600 K": 27, "900 K": 43}, "doping_at_that_power_factor_per_cm3": {"300 K": 3e+20, "600 K": 5e+20, "900 K": 7e+20}, "seebeck_coefficient_at_that_power_factor_microvolt_per_K": {"300 K": 101, "600 K": 132, "900 K": 154}, "gap_of_these_bands_eV": 1.98}, "structure": {"cell": {"a": 5.649, "c": 6.034}, "sites": [["Ag", "1a", 0, 0, 0], ["Cu", "2f", 0.5, 0, 0.5], ["Nb", "1c", 0, 0, 0.5], ["Se", "4n", 0.2566, 0.2566, 0.274]], "relaxed_in": "r²SCAN+rVV10", "starting_structure": "a calculated one, made by putting other elements into a structure from the Materials Project or the Crystallography Open Database and relaxing it with the learned potential PET-OMat"}, "ground_state": {"method": "r²SCAN+rVV10", "program": "dft", "energy_above_hull_meV_per_atom": 0, "magnetic_order": "none"}, "notes_on_the_results": {"notes": ["The bands are r²SCAN's, corrected by a fit to HSE06's own levels at 48 k-points. Near the edges the fit misses a point that is left out of it by about 6 meV, on average.", "The bands have a gap of 1.98 eV, against a gap of 1.39 eV in r²SCAN with spin–orbit coupling.", "Within 0.3 eV of their top, the valence bands have maxima at A (one valley), at A (one valley, 0.06 eV lower) and at A (one valley, 0.29 eV lower). Valleys with a barrier of under 15 meV between them count as one. Where two bands cross, the interpolation can make the crossing look like a valley.", "The sums count the calculated bands' states within 1.2 eV of the band edges, with BoltzTraP2's limit on the Fermi function's argument (fd._FD_XMAX) set to 60. For the second set, our script finds the mean squared velocity at each energy in bins of 0.005 meV, on up to eight randomly shifted k-meshes.", "BoltzTraP2 interpolated the bands from 130 k-points that symmetry leaves distinct, and misses further points near the edges by about 2 meV. As a check, the sums were repeated with those further points in the interpolation, with other random shifts. That changes the given tables of Seebeck coefficients and conductivities by 3% or less, with a coefficient's size taken as at least 86 μV/K and at most 500.", "The undoped values hang on the gap, and the coefficient above all on the assumption that electrons and holes have the same relaxation time. At 900 K they hold only for a perfect crystal, since a real one's defects can outnumber so few carriers. At 300 and 600 K so few carriers cross the gap that they aren't given."]}, "run_times": {"this_property": ["r²SCAN single point, 2 runs (8 atoms): 7 s (48 k-points) and 19 s (192 k-points) on 4 vCPUs (AMD EPYC).", "r²SCAN single point with band energies, 2 runs (8 atoms, 48 k-points): 14 s (bands at 20 k-points) and 38 s (bands at 41 k-points) on 4 vCPUs.", "r²SCAN+SOC single point with band energies, 3 runs (8 atoms, 48 k-points): from 21 s (bands at 30 k-points) to 22 s (bands at 60 k-points) on 16 vCPUs, summing to 65 s.", "r²SCAN+SOC single point with band energies, 4 runs (8 atoms, 48 k-points): from 21 s (bands at 7 k-points) to 24 s (bands at 6 k-points) on 4 vCPUs (AMD EPYC), summing to 92 s.", "Gaussian-process model of a hybrid's correction to the bands, 4 runs: 1 to 2 s each on 4 vCPUs (AMD EPYC), summing to 6 s.", "HSE06+SOC single point with band energies, 3 runs (8 atoms, 3×3×3 k-mesh, light settings): from 1.7 min (bands at 12 k-points) to 2.2 min (bands at 18 k-points) on 16 vCPUs (AMD EPYC), summing to 5.6 min.", "BoltzTraP2, band interpolation and Boltzmann transport, 2 runs (8 atoms, 18 bands): 48 s (130 irreducible k-points) and 54 s (170 irreducible k-points) on 4 vCPUs (AMD EPYC).", "BoltzTraP2, band interpolation and search for valleys (8 atoms, 18 bands, 130 irreducible k-points): 3 s on 4 vCPUs (AMD EPYC).", "Together these used 2.1 vCPU-hours."]}}